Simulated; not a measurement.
{"material": "amorphous P₂Zn₂O₇ on 4H-SiC", "family": "amorphous insulators on GaN and silicon carbide", "design": {"channel": "4H-SiC", "host": "P", "guest": "Zn", "share": 0.5, "nitrogen": 0}, "what": "one periodic stack of amorphous P₂Zn₂O₇ and 4H-SiC(0001), with two interfaces", "formula": "Zn20C120H24O82P20Si120", "method": "Quenched from the melt with the learned potential PET-MAD, and partly relaxed in r²SCAN with the channel's inner planes held. The barriers use this stack's line-up, HSE06 edges for the channel, and dielectric-dependent PBE0 edges for the vibrating glass. The channel is two mirrored halves, whose backs are capped with hydrogen and face each other across a gap.", "check_against_measurements": {"summary": "Barriers for holes were compared with 18 photoemission values from three groups, mostly of simple oxides on GaN. A change of insulator within one group's values was 0.63 eV off, against 1.03 eV for predicting no change, but among the metal oxides alone it was hardly better than predicting no change. Barriers for electrons failed the same check (1.6 eV off, no better than no change), and oxynitrides, the interface's own dipole and the other properties are unchecked.", "properties": {"barrier for holes": {"bar": "missed, with an error in a change of 0.63 eV, where 0.5 was allowed and predicting no change gives 1.03", "least_change_taken_as_resolved": "0.65 eV"}}, "failed": {"barrier for electrons": "an error in a change of 1.63 eV, against a bar of 0.50 and 1.60 for predicting no change"}}, "known_limit": "Against 12 measured cases on GaN and SiC, ten of this method's conduction edges were within about 0.8 eV, as often high as low. MgO's was about 3 eV too low, and that of an oxide of Al and Ti 1.5 eV too high. So a change in the barrier for electrons between insulators was no better than predicting none.", "caveats": ["By our own rule, a cell is partly crystallised if its cations' strongest Bragg peak is over half a perfect crystal's. Glassy ones have 0.15 to 0.4 of it, and some lie between.", "The hybrid's gaps of these glasses can miss those of real films by about 2 eV either way. Silica's is 9.9 eV against a measured 8.9 (Afanas'ev and Stesmans, 2000), and MgO's barriers on GaN are 2.3 eV for holes and 0.1 for electrons, against a measured 1.2 and 2.8 (Supardan and colleagues, 2019)."], "quench_ps": 13.8, "partly_crystallised": false, "strongest_bragg_peak_of_the_cations": 0.229, "barriers_ev": {"electrons": 2.39, "holes": 2.035}, "r2scan_gap_at_one_k_point_ev": 1.613, "largest_force_left_ev_angstrom": 0.138, "structure_from_learned_potential": {"lattice_angstrom": [[9.228, 5.328, 0.0], [-9.228, 5.328, 0.0], [0.0, 0.0, 45.879]], "sites_fractional": [["Si", 0.0026, 0.5011, 0.5983], ["Si", 0.1652, 0.8325, 0.5979], ["Si", 0.9953, 0.9969, 0.5982], ["Si", 0.1621, 0.3289, 0.5959], ["Si", 0.3355, 0.6645, 0.5981], ["Si", 0.331, 0.176, 0.5977], ["Si", 0.5064, 0.5035, 0.5939], ["Si", 0.6677, 0.8322, 0.5974], ["Si", 0.5015, 0.0059, 0.5975], ["Si", 0.669, 0.3396, 0.5941], ["Si", 0.8333, 0.6658, 0.5948], ["Si", 0.8255, 0.1622, 0.5986], ["C", 0.1703, 0.6686, 0.5842], ["C", 0.3324, 0.0048, 0.586], ["C", 0.1631, 0.1639, 0.5833], ["C", 0.3334, 0.4971, 0.5836], ["C", 0.5002, 0.8359, 0.5849], ["C", 0.499, 0.3334, 0.5822], ["C", 0.6692, 0.6695, 0.5814], ["C", 0.8311, 0.0007, 0.584], ["C", 0.6663, 0.1698, 0.5835], ["C", 0.8372, 0.502, 0.5823], ["C", 0.0001, 0.8326, 0.5838], ["C", 0.9955, 0.3295, 0.5847], ["Si", 0.1673, 0.6672, 0.5429], ["Si", 0.333, 0.0008, 0.543], ["Si", 0.1658, 0.1659, 0.5423], ["Si", 0.3331, 0.4995, 0.5422], ["Si", 0.4999, 0.8339, 0.543], ["Si", 0.4992, 0.3328, 0.5415], ["Si", 0.6674, 0.6676, 0.5413], ["Si", 0.833, 0.0005, 0.5428], ["Si", 0.6671, 0.167, 0.5421], ["Si", 0.8346, 0.5006, 0.5417], ["Si", 1.0, 0.833, 0.5424], ["Si", 0.9985, 0.332, 0.5428], ["C", 0.1667, 0.5, 0.5288], ["C", 0.3333, 0.8333, 0.5288], ["C", 0.1667, 1.0, 0.5288], ["C", 0.3333, 0.3333, 0.5288], ["C", 0.5, 0.6667, 0.5288], ["C", 0.5, 0.1667, 0.5288], ["C", 0.6667, 0.5, 0.5288], ["C", 0.8333, 0.8333, 0.5288], ["C", 0.6667, 1.0, 0.5288], ["C", 0.8333, 0.3333, 0.5288], ["C", 0.0, 0.6667, 0.5288], ["C", 0.0, 0.1667, 0.5288], ["Si", 0.1667, 0.5, 0.4876], ["Si", 0.3333, 0.8333, 0.4876], ["Si", 0.1667, 1.0, 0.4876], ["Si", 0.3333, 0.3333, 0.4876], ["Si", 0.5, 0.6667, 0.4876], ["Si", 0.5, 0.1667, 0.4876], ["Si", 0.6667, 0.5, 0.4876], ["Si", 0.8333, 0.8333, 0.4876], ["Si", 0.6667, 1.0, 0.4876], ["Si", 0.8333, 0.3333, 0.4876], ["Si", 0.0, 0.6667, 0.4876], ["Si", 0.0, 0.1667, 0.4876], ["C", 0.1667, 0.6667, 0.4738], ["C", 0.3333, 0.0, 0.4738], ["C", 0.1667, 0.1667, 0.4738], ["C", 0.3333, 0.5, 0.4738], ["C", 0.5, 0.8333, 0.4738], ["C", 0.5, 0.3333, 0.4738], ["C", 0.6667, 0.6667, 0.4738], ["C", 0.8333, 0.0, 0.4738], ["C", 0.6667, 0.1667, 0.4738], ["C", 0.8333, 0.5, 0.4738], ["C", 0.0, 0.8333, 0.4738], ["C", 0.0, 0.3333, 0.4738], ["Si", 0.1667, 0.6667, 0.4327], ["Si", 0.3333, 0.0, 0.4327], ["Si", 0.1667, 0.1667, 0.4327], ["Si", 0.3333, 0.5, 0.4327], ["Si", 0.5, 0.8333, 0.4327], ["Si", 0.5, 0.3333, 0.4327], ["Si", 0.6667, 0.6667, 0.4327], ["Si", 0.8333, 0.0, 0.4327], ["Si", 0.6667, 0.1667, 0.4327], ["Si", 0.8333, 0.5, 0.4327], ["Si", 0.0, 0.8333, 0.4327], ["Si", 0.0, 0.3333, 0.4327], ["C", 1.0, 0.5, 0.4191], ["C", 0.1667, 0.8333, 0.4191], ["C", 0.0, 0.0, 0.4191], ["C", 0.1667, 0.3333, 0.4191], ["C", 0.3333, 0.6667, 0.4191], ["C", 0.3333, 0.1667, 0.4191], ["C", 0.5, 0.5, 0.4191], ["C", 0.6667, 0.8333, 0.4191], ["C", 0.5, 1.0, 0.4191], ["C", 0.6667, 0.3333, 0.4191], ["C", 0.8333, 0.6667, 0.4191], ["C", 0.8333, 0.1667, 0.4191], ["Si", 1.0, 0.5, 0.3778], ["Si", 0.1667, 0.8333, 0.3778], ["Si", 0.0, 0.0, 0.3778], ["Si", 0.1667, 0.3333, 0.3778], ["Si", 0.3333, 0.6667, 0.3778], ["Si", 0.3333, 0.1667, 0.3778], ["Si", 0.5, 0.5, 0.3778], ["Si", 0.6667, 0.8333, 0.3778], ["Si", 0.5, 1.0, 0.3778], ["Si", 0.6667, 0.3333, 0.3778], ["Si", 0.8333, 0.6667, 0.3778], ["Si", 0.8333, 0.1667, 0.3778], ["C", 0.1667, 0.6667, 0.364], ["C", 0.3333, 0.0, 0.364], ["C", 0.1667, 0.1667, 0.364], ["C", 0.3333, 0.5, 0.364], ["C", 0.5, 0.8333, 0.364], ["C", 0.5, 0.3333, 0.364], ["C", 0.6667, 0.6667, 0.364], ["C", 0.8333, 0.0, 0.364], ["C", 0.6667, 0.1667, 0.364], ["C", 0.8333, 0.5, 0.364], ["C", 0.0, 0.8333, 0.364], ["C", 0.0, 0.3333, 0.364], ["H", 0.1667, 0.6667, 0.3407], ["H", 0.3333, 0.0, 0.3407], ["H", 0.1667, 0.1667, 0.3407], ["H", 0.3333, 0.5, 0.3407], ["H", 0.5, 0.8333, 0.3407], ["H", 0.5, 0.3333, 0.3407], ["H", 0.6667, 0.6667, 0.3407], ["H", 0.8333, 0.0, 0.3407], ["H", 0.6667, 0.1667, 0.3407], ["H", 0.8333, 0.5, 0.3407], ["H", 0.0, 0.8333, 0.3407], ["H", 0.0, 0.3333, 0.3407], ["Si", 0.0025, 0.5026, 0.0035], ["Si", 0.1669, 0.8348, 0.9978], ["Si", 0.0021, 0.9992, 0.9986], ["Si", 0.1684, 0.3352, 0.9983], ["Si", 0.3336, 0.6709, 0.0009], ["Si", 0.3333, 0.164, 0.9978], ["Si", 0.4998, 0.502, 0.9981], ["Si", 0.6654, 0.8358, 0.9989], ["Si", 0.4978, 0.9983, 0.9995], ["Si", 0.6712, 0.3386, 0.0022], ["Si", 0.8369, 0.6679, 0.002], ["Si", 0.8322, 0.1678, 0.9987], ["C", 0.1669, 0.6695, 0.0144], ["C", 0.333, 0.9997, 0.0131], ["C", 0.1677, 0.1682, 0.0124], ["C", 0.3342, 0.5011, 0.0129], ["C", 0.5014, 0.8351, 0.0142], ["C", 0.501, 0.3356, 0.0121], ["C", 0.6671, 0.6677, 0.0122], ["C", 0.8345, 0.0017, 0.0126], ["C", 0.6664, 0.1684, 0.0131], ["C", 0.8352, 0.5021, 0.016], ["C", 0.0011, 0.8346, 0.0136], ["C", 0.001, 0.3332, 0.013], ["Si", 0.1671, 0.668, 0.0552], ["Si", 0.3329, 0.9997, 0.0542], ["Si", 0.1667, 0.1668, 0.054], ["Si", 0.3336, 0.4998, 0.0544], ["Si", 0.5004, 0.8339, 0.0549], ["Si", 0.4995, 0.3335, 0.0543], ["Si", 0.6663, 0.6669, 0.0545], ["Si", 0.8336, 0.0004, 0.0542], ["Si", 0.6664, 0.1665, 0.0547], ["Si", 0.8336, 0.5004, 0.0563], ["Si", 0.0007, 0.8341, 0.0547], ["Si", 0.0004, 0.3326, 0.0547], ["C", 0.1667, 0.5, 0.0685], ["C", 0.3333, 0.8333, 0.0685], ["C", 0.1667, 1.0, 0.0685], ["C", 0.3333, 0.3333, 0.0685], ["C", 0.5, 0.6667, 0.0685], ["C", 0.5, 0.1667, 0.0685], ["C", 0.6667, 0.5, 0.0685], ["C", 0.8333, 0.8333, 0.0685], ["C", 0.6667, 1.0, 0.0685], ["C", 0.8333, 0.3333, 0.0685], ["C", 0.0, 0.6667, 0.0685], ["C", 0.0, 0.1667, 0.0685], ["Si", 0.1667, 0.5, 0.1098], ["Si", 0.3333, 0.8333, 0.1098], ["Si", 0.1667, 1.0, 0.1098], ["Si", 0.3333, 0.3333, 0.1098], ["Si", 0.5, 0.6667, 0.1098], ["Si", 0.5, 0.1667, 0.1098], ["Si", 0.6667, 0.5, 0.1098], ["Si", 0.8333, 0.8333, 0.1098], ["Si", 0.6667, 1.0, 0.1098], ["Si", 0.8333, 0.3333, 0.1098], ["Si", 0.0, 0.6667, 0.1098], ["Si", 0.0, 0.1667, 0.1098], ["C", 0.1667, 0.6667, 0.1235], ["C", 0.3333, 0.0, 0.1235], ["C", 0.1667, 0.1667, 0.1235], ["C", 0.3333, 0.5, 0.1235], ["C", 0.5, 0.8333, 0.1235], ["C", 0.5, 0.3333, 0.1235], ["C", 0.6667, 0.6667, 0.1235], ["C", 0.8333, 0.0, 0.1235], ["C", 0.6667, 0.1667, 0.1235], ["C", 0.8333, 0.5, 0.1235], ["C", 0.0, 0.8333, 0.1235], ["C", 0.0, 0.3333, 0.1235], ["Si", 0.1667, 0.6667, 0.1647], ["Si", 0.3333, 0.0, 0.1647], ["Si", 0.1667, 0.1667, 0.1647], ["Si", 0.3333, 0.5, 0.1647], ["Si", 0.5, 0.8333, 0.1647], ["Si", 0.5, 0.3333, 0.1647], ["Si", 0.6667, 0.6667, 0.1647], ["Si", 0.8333, 0.0, 0.1647], ["Si", 0.6667, 0.1667, 0.1647], ["Si", 0.8333, 0.5, 0.1647], ["Si", 0.0, 0.8333, 0.1647], ["Si", 0.0, 0.3333, 0.1647], ["C", 1.0, 0.5, 0.1782], ["C", 0.1667, 0.8333, 0.1782], ["C", 0.0, 0.0, 0.1782], ["C", 0.1667, 0.3333, 0.1782], ["C", 0.3333, 0.6667, 0.1782], ["C", 0.3333, 0.1667, 0.1782], ["C", 0.5, 0.5, 0.1782], ["C", 0.6667, 0.8333, 0.1782], ["C", 0.5, 1.0, 0.1782], ["C", 0.6667, 0.3333, 0.1782], ["C", 0.8333, 0.6667, 0.1782], ["C", 0.8333, 0.1667, 0.1782], ["Si", 1.0, 0.5, 0.2195], ["Si", 0.1667, 0.8333, 0.2195], ["Si", 0.0, 0.0, 0.2195], ["Si", 0.1667, 0.3333, 0.2195], ["Si", 0.3333, 0.6667, 0.2195], ["Si", 0.3333, 0.1667, 0.2195], ["Si", 0.5, 0.5, 0.2195], ["Si", 0.6667, 0.8333, 0.2195], ["Si", 0.5, 1.0, 0.2195], ["Si", 0.6667, 0.3333, 0.2195], ["Si", 0.8333, 0.6667, 0.2195], ["Si", 0.8333, 0.1667, 0.2195], ["C", 0.1667, 0.6667, 0.2333], ["C", 0.3333, 0.0, 0.2333], ["C", 0.1667, 0.1667, 0.2333], ["C", 0.3333, 0.5, 0.2333], ["C", 0.5, 0.8333, 0.2333], ["C", 0.5, 0.3333, 0.2333], ["C", 0.6667, 0.6667, 0.2333], ["C", 0.8333, 0.0, 0.2333], ["C", 0.6667, 0.1667, 0.2333], ["C", 0.8333, 0.5, 0.2333], ["C", 0.0, 0.8333, 0.2333], ["C", 0.0, 0.3333, 0.2333], ["H", 0.1667, 0.6667, 0.2566], ["H", 0.3333, 0.0, 0.2566], ["H", 0.1667, 0.1667, 0.2566], ["H", 0.3333, 0.5, 0.2566], ["H", 0.5, 0.8333, 0.2566], ["H", 0.5, 0.3333, 0.2566], ["H", 0.6667, 0.6667, 0.2566], ["H", 0.8333, 0.0, 0.2566], ["H", 0.6667, 0.1667, 0.2566], ["H", 0.8333, 0.5, 0.2566], ["H", 0.0, 0.8333, 0.2566], ["H", 0.0, 0.3333, 0.2566], ["O", 0.4715, 0.1302, 0.8683], ["O", 0.5512, 0.7589, 0.775], ["O", 0.9889, 0.9883, 0.6326], ["Zn", 0.9427, 0.3453, 0.8666], ["P", 0.8538, 0.5091, 0.9536], ["Zn", 0.7043, 0.466, 0.8982], ["O", 0.6637, 0.5009, 0.6761], ["O", 0.9903, 0.0531, 0.8604], ["Zn", 0.1094, 0.1962, 0.8293], ["O", 0.0097, 0.5031, 0.6325], ["O", 0.6244, 0.2612, 0.9105], ["O", 0.737, 0.2075, 0.867], ["P", 0.6909, 0.542, 0.8342], ["P", 0.9882, 0.3643, 0.7915], ["O", 0.6437, 0.2241, 0.7426], ["O", 0.3301, 0.6813, 0.9662], ["O", 0.3511, 0.4314, 0.6686], ["Zn", 0.4833, 0.6187, 0.8075], ["O", 0.2326, 0.7231, 0.8166], ["O", 0.3337, 0.1615, 0.9629], ["O", 0.0249, 0.5184, 0.7885], ["O", 0.3051, 0.2946, 0.8399], ["O", 0.5434, 0.5127, 0.6298], ["O", 0.1567, 0.5991, 0.912], ["P", 0.1776, 0.8162, 0.667], ["O", 0.0265, 0.7006, 0.678], ["O", 0.0461, 0.2699, 0.8897], ["P", 0.0107, 0.5856, 0.7073], ["P", 0.5247, 0.8698, 0.7609], ["P", 0.6653, 0.9131, 0.7023], ["O", 0.6694, 0.3691, 0.6298], ["O", 0.6679, 0.8154, 0.6322], ["O", 0.3787, 0.2288, 0.7634], ["Zn", 0.244, 0.2365, 0.939], ["O", 0.4969, 0.5006, 0.9617], ["O", 0.8219, 0.1651, 0.9629], ["P", 0.6749, 0.5036, 0.6445], ["Zn", 0.8378, 0.8732, 0.6599], ["P", 0.2452, 0.4399, 0.7595], ["O", 0.8082, 0.0322, 0.71], ["O", 0.7103, 0.369, 0.9652], ["O", 0.6023, 0.9601, 0.6741], ["Zn", 0.4893, 0.8244, 0.9411], ["Zn", 0.2196, 0.5202, 0.9403], ["P", 0.004, 0.1103, 0.8922], ["O", 0.4337, 0.6256, 0.9214], ["O", 0.3891, 0.8745, 0.7644], ["O", 0.1105, 0.8539, 0.7784], ["O", 0.1279, 0.0965, 0.9081], ["O", 0.0762, 0.4989, 0.6947], ["O", 0.6559, 0.0241, 0.7692], ["O", 0.7845, 0.1385, 0.6351], ["O", 0.8524, 0.4964, 0.7129], ["Zn", 0.909, 0.8564, 0.8502], ["Zn", 0.65, 0.1559, 0.9431], ["O", 0.0796, 0.3288, 0.7687], ["O", 0.0221, 0.5614, 0.8658], ["Zn", 0.3925, 0.2896, 0.8039], ["O", 0.0619, 0.8454, 0.8313], ["O", 0.2612, 0.5765, 0.7485], ["O", 0.3349, 0.4436, 0.7851], ["O", 0.5731, 0.4955, 0.8104], ["Zn", 0.6568, 0.3397, 0.7078], ["Zn", 0.1045, 0.9111, 0.9329], ["O", 0.1558, 0.3122, 0.6324], ["P", 0.131, 0.6777, 0.888], ["Zn", 0.1697, 0.5523, 0.6587], ["Zn", 0.501, 0.6652, 0.6583], ["P", 0.3379, 0.248, 0.7339], ["O", 0.2932, 0.7826, 0.6728], ["O", 0.332, 0.2215, 0.6339], ["O", 0.5421, 0.8617, 0.7255], ["O", 0.0982, 0.6988, 0.7292], ["O", 0.2946, 0.0562, 0.8114], ["O", 0.4838, 0.8972, 0.8345], ["Zn", 0.4608, 0.0585, 0.8277], ["Zn", 0.409, 0.2923, 0.8721], ["O", 0.5746, 0.0134, 0.9049], ["O", 0.1577, 0.8289, 0.9632], ["O", 0.6609, 0.8383, 0.9632], ["O", 0.8112, 0.6428, 0.6315], ["O", 0.6527, 0.774, 0.6884], ["O", 0.1721, 0.3448, 0.9621], ["P", 0.6489, 0.0996, 0.6557], ["O", 0.2244, 0.974, 0.6801], ["O", 0.3422, 0.642, 0.6329], ["O", 0.9847, 0.5031, 0.9668], ["O", 0.0001, 0.9903, 0.9629], ["O", 0.6196, 0.4365, 0.8606], ["O", 0.4437, 0.2857, 0.7095], ["O", 0.4051, 0.3798, 0.9129], ["O", 0.8434, 0.6402, 0.9655], ["P", 0.1288, 0.0332, 0.6941], ["O", 0.1927, 0.0937, 0.7244], ["O", 0.0052, 0.3146, 0.8218], ["O", 0.5892, 0.1912, 0.7975], ["O", 0.9748, 0.9229, 0.6931], ["O", 0.8163, 0.5287, 0.8229], ["P", 0.6687, 0.1801, 0.7717], ["O", 0.8693, 0.5107, 0.9216], ["Zn", 0.8354, 0.9983, 0.9466], ["P", 0.261, 0.2923, 0.6534], ["P", 0.1336, 0.9507, 0.8042], ["O", 0.1606, 0.1712, 0.6754], ["O", 0.0861, 0.7874, 0.8969], ["P", 0.3478, 0.7523, 0.8396], ["O", 0.1596, 0.8384, 0.6338], ["O", 0.5178, 0.0385, 0.6334], ["O", 0.0593, 0.0421, 0.8009], ["O", 0.8361, 0.2635, 0.7788], ["O", 0.2804, 0.7659, 0.8702], ["O", 0.6553, 0.5985, 0.9166], ["O", 0.5031, 0.9938, 0.964], ["P", 0.6025, 0.1456, 0.8866], ["P", 0.5021, 0.5322, 0.9275], ["O", 0.3848, 0.6323, 0.8411], ["Zn", 0.1858, 0.7231, 0.7674], ["Zn", 0.0235, 0.6433, 0.8245], ["O", 0.8585, 0.01, 0.9062], ["O", 0.269, 0.3521, 0.7335], ["O", 0.7297, 0.6957, 0.844], ["O", 0.6672, 0.2199, 0.6741]]}, "structure_after_r2scan": {"lattice_angstrom": [[9.228, 5.328, 0.0], [-9.228, 5.328, 0.0], [0.0, 0.0, 45.879]], "sites_fractional": [["Si", 0.0003, 0.4986, 0.5985], ["Si", 0.1624, 0.8294, 0.5981], ["Si", 0.994, 0.9953, 0.5986], ["Si", 0.1609, 0.3268, 0.5964], ["Si", 0.3336, 0.6618, 0.5987], ["Si", 0.3294, 0.1731, 0.5978], ["Si", 0.5051, 0.501, 0.5942], ["Si", 0.6665, 0.8298, 0.5979], ["Si", 0.499, 0.0034, 0.5976], ["Si", 0.6676, 0.3369, 0.5944], ["Si", 0.8315, 0.6631, 0.5952], ["Si", 0.8231, 0.1591, 0.5989], ["C", 0.1687, 0.6665, 0.5845], ["C", 0.33, 0.0019, 0.5862], ["C", 0.162, 0.1625, 0.5835], ["C", 0.3322, 0.4951, 0.5839], ["C", 0.4987, 0.8337, 0.5853], ["C", 0.4978, 0.331, 0.5824], ["C", 0.6676, 0.6672, 0.5817], ["C", 0.8298, 0.9987, 0.5842], ["C", 0.6647, 0.1675, 0.5835], ["C", 0.8354, 0.4997, 0.5823], ["C", 0.9983, 0.8307, 0.584], ["C", 0.9941, 0.3273, 0.585], ["Si", 0.1672, 0.6669, 0.5431], ["Si", 0.3325, 0.0004, 0.5431], ["Si", 0.1656, 0.1655, 0.5424], ["Si", 0.333, 0.4991, 0.5424], ["Si", 0.4996, 0.8335, 0.5432], ["Si", 0.499, 0.3325, 0.5416], ["Si", 0.6672, 0.6674, 0.5415], ["Si", 0.8328, 0.0001, 0.5429], ["Si", 0.6669, 0.1668, 0.5422], ["Si", 0.8345, 0.5003, 0.5419], ["Si", 0.9995, 0.8326, 0.5426], ["Si", 0.9982, 0.3314, 0.543], ["C", 0.1667, 0.5, 0.5288], ["C", 0.3333, 0.8333, 0.5288], ["C", 0.1667, 1.0, 0.5288], ["C", 0.3333, 0.3333, 0.5288], ["C", 0.5, 0.6667, 0.5288], ["C", 0.5, 0.1667, 0.5288], ["C", 0.6667, 0.5, 0.5288], ["C", 0.8333, 0.8333, 0.5288], ["C", 0.6667, 1.0, 0.5288], ["C", 0.8333, 0.3333, 0.5288], ["C", 0.0, 0.6667, 0.5288], ["C", 0.0, 0.1667, 0.5288], ["Si", 0.1667, 0.5, 0.4876], ["Si", 0.3333, 0.8333, 0.4876], ["Si", 0.1667, 1.0, 0.4876], ["Si", 0.3333, 0.3333, 0.4876], ["Si", 0.5, 0.6667, 0.4876], ["Si", 0.5, 0.1667, 0.4876], ["Si", 0.6667, 0.5, 0.4876], ["Si", 0.8333, 0.8333, 0.4876], ["Si", 0.6667, 1.0, 0.4876], ["Si", 0.8333, 0.3333, 0.4876], ["Si", 0.0, 0.6667, 0.4876], ["Si", 0.0, 0.1667, 0.4876], ["C", 0.1667, 0.6667, 0.4738], ["C", 0.3333, 0.0, 0.4738], ["C", 0.1667, 0.1667, 0.4738], ["C", 0.3333, 0.5, 0.4738], ["C", 0.5, 0.8333, 0.4738], ["C", 0.5, 0.3333, 0.4738], ["C", 0.6667, 0.6667, 0.4738], ["C", 0.8333, 0.0, 0.4738], ["C", 0.6667, 0.1667, 0.4738], ["C", 0.8333, 0.5, 0.4738], ["C", 0.0, 0.8333, 0.4738], ["C", 0.0, 0.3333, 0.4738], ["Si", 0.1667, 0.6667, 0.4327], ["Si", 0.3333, 0.0, 0.4327], ["Si", 0.1667, 0.1667, 0.4327], ["Si", 0.3333, 0.5, 0.4327], ["Si", 0.5, 0.8333, 0.4327], ["Si", 0.5, 0.3333, 0.4327], ["Si", 0.6667, 0.6667, 0.4327], ["Si", 0.8333, 0.0, 0.4327], ["Si", 0.6667, 0.1667, 0.4327], ["Si", 0.8333, 0.5, 0.4327], ["Si", 0.0, 0.8333, 0.4327], ["Si", 0.0, 0.3333, 0.4327], ["C", 1.0, 0.5, 0.4191], ["C", 0.1667, 0.8333, 0.4191], ["C", 0.0, 0.0, 0.4191], ["C", 0.1667, 0.3333, 0.4191], ["C", 0.3333, 0.6667, 0.4191], ["C", 0.3333, 0.1667, 0.4191], ["C", 0.5, 0.5, 0.4191], ["C", 0.6667, 0.8333, 0.4191], ["C", 0.5, 1.0, 0.4191], ["C", 0.6667, 0.3333, 0.4191], ["C", 0.8333, 0.6667, 0.4191], ["C", 0.8333, 0.1667, 0.4191], ["Si", 1.0, 0.5, 0.3778], ["Si", 0.1667, 0.8333, 0.3778], ["Si", 0.0, 0.0, 0.3778], ["Si", 0.1667, 0.3333, 0.3778], ["Si", 0.3333, 0.6667, 0.3778], ["Si", 0.3333, 0.1667, 0.3778], ["Si", 0.5, 0.5, 0.3778], ["Si", 0.6667, 0.8333, 0.3778], ["Si", 0.5, 1.0, 0.3778], ["Si", 0.6667, 0.3333, 0.3778], ["Si", 0.8333, 0.6667, 0.3778], ["Si", 0.8333, 0.1667, 0.3778], ["C", 0.1667, 0.6667, 0.364], ["C", 0.3333, 0.0, 0.364], ["C", 0.1667, 0.1667, 0.364], ["C", 0.3333, 0.5, 0.364], ["C", 0.5, 0.8333, 0.364], ["C", 0.5, 0.3333, 0.364], ["C", 0.6667, 0.6667, 0.364], ["C", 0.8333, 0.0, 0.364], ["C", 0.6667, 0.1667, 0.364], ["C", 0.8333, 0.5, 0.364], ["C", 0.0, 0.8333, 0.364], ["C", 0.0, 0.3333, 0.364], ["H", 0.1667, 0.6667, 0.3407], ["H", 0.3333, 0.0, 0.3407], ["H", 0.1667, 0.1667, 0.3407], ["H", 0.3333, 0.5, 0.3407], ["H", 0.5, 0.8333, 0.3407], ["H", 0.5, 0.3333, 0.3407], ["H", 0.6667, 0.6667, 0.3407], ["H", 0.8333, 0.0, 0.3407], ["H", 0.6667, 0.1667, 0.3407], ["H", 0.8333, 0.5, 0.3407], ["H", 0.0, 0.8333, 0.3407], ["H", 0.0, 0.3333, 0.3407], ["Si", 0.0017, 0.5016, 0.0035], ["Si", 0.1663, 0.8337, 0.9983], ["Si", 0.0024, 0.9996, 0.9991], ["Si", 0.1679, 0.3332, 0.9989], ["Si", 0.3332, 0.6701, 0.001], ["Si", 0.333, 0.1631, 0.9982], ["Si", 0.4991, 0.5001, 0.9985], ["Si", 0.6655, 0.8345, 0.9993], ["Si", 0.4975, 0.9975, 0.9997], ["Si", 0.6708, 0.3377, 0.0023], ["Si", 0.8363, 0.667, 0.002], ["Si", 0.8319, 0.1665, 0.999], ["C", 0.1666, 0.6683, 0.0145], ["C", 0.3329, 0.9989, 0.0134], ["C", 0.168, 0.1674, 0.013], ["C", 0.3342, 0.5006, 0.0129], ["C", 0.501, 0.8341, 0.0143], ["C", 0.5008, 0.3345, 0.0124], ["C", 0.6667, 0.6662, 0.0123], ["C", 0.8343, 0.0008, 0.0129], ["C", 0.6661, 0.1678, 0.0133], ["C", 0.8347, 0.5013, 0.0162], ["C", 0.0005, 0.8338, 0.0138], ["C", 0.0005, 0.3325, 0.0131], ["Si", 0.1669, 0.6677, 0.0551], ["Si", 0.3329, 0.9995, 0.0543], ["Si", 0.1668, 0.1667, 0.0542], ["Si", 0.3336, 0.4997, 0.0544], ["Si", 0.5002, 0.8337, 0.0549], ["Si", 0.4995, 0.3332, 0.0543], ["Si", 0.6662, 0.6666, 0.0544], ["Si", 0.8336, 0.0002, 0.0543], ["Si", 0.6662, 0.1664, 0.0547], ["Si", 0.8335, 0.5003, 0.0562], ["Si", 0.0004, 0.8338, 0.0547], ["Si", 0.0002, 0.3324, 0.0547], ["C", 0.1667, 0.5, 0.0685], ["C", 0.3333, 0.8333, 0.0685], ["C", 0.1667, 1.0, 0.0685], ["C", 0.3333, 0.3333, 0.0685], ["C", 0.5, 0.6667, 0.0685], ["C", 0.5, 0.1667, 0.0685], ["C", 0.6667, 0.5, 0.0685], ["C", 0.8333, 0.8333, 0.0685], ["C", 0.6667, 1.0, 0.0685], ["C", 0.8333, 0.3333, 0.0685], ["C", 0.0, 0.6667, 0.0685], ["C", 0.0, 0.1667, 0.0685], ["Si", 0.1667, 0.5, 0.1098], ["Si", 0.3333, 0.8333, 0.1098], ["Si", 0.1667, 1.0, 0.1098], ["Si", 0.3333, 0.3333, 0.1098], ["Si", 0.5, 0.6667, 0.1098], ["Si", 0.5, 0.1667, 0.1098], ["Si", 0.6667, 0.5, 0.1098], ["Si", 0.8333, 0.8333, 0.1098], ["Si", 0.6667, 1.0, 0.1098], ["Si", 0.8333, 0.3333, 0.1098], ["Si", 0.0, 0.6667, 0.1098], ["Si", 0.0, 0.1667, 0.1098], ["C", 0.1667, 0.6667, 0.1235], ["C", 0.3333, 0.0, 0.1235], ["C", 0.1667, 0.1667, 0.1235], ["C", 0.3333, 0.5, 0.1235], ["C", 0.5, 0.8333, 0.1235], ["C", 0.5, 0.3333, 0.1235], ["C", 0.6667, 0.6667, 0.1235], ["C", 0.8333, 0.0, 0.1235], ["C", 0.6667, 0.1667, 0.1235], ["C", 0.8333, 0.5, 0.1235], ["C", 0.0, 0.8333, 0.1235], ["C", 0.0, 0.3333, 0.1235], ["Si", 0.1667, 0.6667, 0.1647], ["Si", 0.3333, 0.0, 0.1647], ["Si", 0.1667, 0.1667, 0.1647], ["Si", 0.3333, 0.5, 0.1647], ["Si", 0.5, 0.8333, 0.1647], ["Si", 0.5, 0.3333, 0.1647], ["Si", 0.6667, 0.6667, 0.1647], ["Si", 0.8333, 0.0, 0.1647], ["Si", 0.6667, 0.1667, 0.1647], ["Si", 0.8333, 0.5, 0.1647], ["Si", 0.0, 0.8333, 0.1647], ["Si", 0.0, 0.3333, 0.1647], ["C", 1.0, 0.5, 0.1782], ["C", 0.1667, 0.8333, 0.1782], ["C", 0.0, 0.0, 0.1782], ["C", 0.1667, 0.3333, 0.1782], ["C", 0.3333, 0.6667, 0.1782], ["C", 0.3333, 0.1667, 0.1782], ["C", 0.5, 0.5, 0.1782], ["C", 0.6667, 0.8333, 0.1782], ["C", 0.5, 1.0, 0.1782], ["C", 0.6667, 0.3333, 0.1782], ["C", 0.8333, 0.6667, 0.1782], ["C", 0.8333, 0.1667, 0.1782], ["Si", 1.0, 0.5, 0.2195], ["Si", 0.1667, 0.8333, 0.2195], ["Si", 0.0, 0.0, 0.2195], ["Si", 0.1667, 0.3333, 0.2195], ["Si", 0.3333, 0.6667, 0.2195], ["Si", 0.3333, 0.1667, 0.2195], ["Si", 0.5, 0.5, 0.2195], ["Si", 0.6667, 0.8333, 0.2195], ["Si", 0.5, 1.0, 0.2195], ["Si", 0.6667, 0.3333, 0.2195], ["Si", 0.8333, 0.6667, 0.2195], ["Si", 0.8333, 0.1667, 0.2195], ["C", 0.1667, 0.6667, 0.2333], ["C", 0.3333, 0.0, 0.2333], ["C", 0.1667, 0.1667, 0.2333], ["C", 0.3333, 0.5, 0.2333], ["C", 0.5, 0.8333, 0.2333], ["C", 0.5, 0.3333, 0.2333], ["C", 0.6667, 0.6667, 0.2333], ["C", 0.8333, 0.0, 0.2333], ["C", 0.6667, 0.1667, 0.2333], ["C", 0.8333, 0.5, 0.2333], ["C", 0.0, 0.8333, 0.2333], ["C", 0.0, 0.3333, 0.2333], ["H", 0.1667, 0.6667, 0.2566], ["H", 0.3333, 0.0, 0.2566], ["H", 0.1667, 0.1667, 0.2566], ["H", 0.3333, 0.5, 0.2566], ["H", 0.5, 0.8333, 0.2566], ["H", 0.5, 0.3333, 0.2566], ["H", 0.6667, 0.6667, 0.2566], ["H", 0.8333, 0.0, 0.2566], ["H", 0.6667, 0.1667, 0.2566], ["H", 0.8333, 0.5, 0.2566], ["H", 0.0, 0.8333, 0.2566], ["H", 0.0, 0.3333, 0.2566], ["O", 0.4762, 0.1249, 0.8677], ["O", 0.5578, 0.7431, 0.7729], ["O", 0.9882, 0.9888, 0.6331], ["Zn", 0.9466, 0.3336, 0.8708], ["P", 0.8521, 0.5078, 0.9535], ["Zn", 0.7089, 0.4631, 0.8966], ["O", 0.6631, 0.4947, 0.6763], ["O", 0.9843, 0.0348, 0.86], ["Zn", 0.1085, 0.1795, 0.8296], ["O", 0.0045, 0.4986, 0.6328], ["O", 0.6243, 0.2582, 0.9101], ["O", 0.7423, 0.2025, 0.8681], ["P", 0.6884, 0.5268, 0.8309], ["P", 0.988, 0.3464, 0.791], ["O", 0.6389, 0.2057, 0.7433], ["O", 0.3295, 0.6805, 0.9661], ["O", 0.3503, 0.4236, 0.6694], ["Zn", 0.4927, 0.6031, 0.8055], ["O", 0.2363, 0.7001, 0.8192], ["O", 0.3334, 0.1589, 0.9634], ["O", 0.0287, 0.5021, 0.7889], ["O", 0.3028, 0.2731, 0.84], ["O", 0.5424, 0.5082, 0.6302], ["O", 0.133, 0.5447, 0.911], ["P", 0.1656, 0.8056, 0.6672], ["O", 0.0146, 0.6928, 0.6788], ["O", 0.0438, 0.2467, 0.8912], ["P", 0.002, 0.5773, 0.7078], ["P", 0.5262, 0.8544, 0.761], ["P", 0.655, 0.9032, 0.701], ["O", 0.668, 0.3637, 0.6303], ["O", 0.667, 0.8119, 0.6327], ["O", 0.3664, 0.2057, 0.7639], ["Zn", 0.2313, 0.2206, 0.9396], ["O", 0.4951, 0.4942, 0.962], ["O", 0.8208, 0.1614, 0.9632], ["P", 0.6747, 0.499, 0.6448], ["Zn", 0.8348, 0.8802, 0.6604], ["P", 0.242, 0.4249, 0.7591], ["O", 0.8006, 0.0241, 0.7066], ["O", 0.7095, 0.3671, 0.9652], ["O", 0.588, 0.9483, 0.6735], ["Zn", 0.4926, 0.8224, 0.9417], ["Zn", 0.2276, 0.5149, 0.9413], ["P", 0.9983, 0.0856, 0.8921], ["O", 0.4352, 0.6191, 0.9221], ["O", 0.3901, 0.8546, 0.7673], ["O", 0.1039, 0.8221, 0.7811], ["O", 0.1239, 0.0734, 0.9081], ["O", 0.0583, 0.4844, 0.6942], ["O", 0.6579, 0.0079, 0.7698], ["O", 0.7778, 0.1304, 0.6354], ["O", 0.8455, 0.4927, 0.7158], ["Zn", 0.8959, 0.8551, 0.8394], ["Zn", 0.6504, 0.1545, 0.9434], ["O", 0.0745, 0.3113, 0.7669], ["O", 0.0198, 0.5438, 0.8658], ["Zn", 0.3912, 0.2661, 0.8044], ["O", 0.0624, 0.8228, 0.8344], ["O", 0.2587, 0.5615, 0.7477], ["O", 0.3262, 0.4286, 0.7855], ["O", 0.569, 0.4632, 0.8073], ["Zn", 0.6563, 0.3293, 0.709], ["Zn", 0.1149, 0.9022, 0.9315], ["O", 0.1546, 0.3097, 0.633], ["P", 0.1339, 0.6487, 0.8888], ["Zn", 0.1626, 0.5455, 0.659], ["Zn", 0.4977, 0.652, 0.6579], ["P", 0.3347, 0.2322, 0.7342], ["O", 0.2795, 0.7698, 0.6733], ["O", 0.3286, 0.2152, 0.6342], ["O", 0.5384, 0.8583, 0.7255], ["O", 0.0983, 0.69, 0.729], ["O", 0.2894, 0.0332, 0.8122], ["O", 0.486, 0.878, 0.8376], ["Zn", 0.4543, 0.0322, 0.8288], ["Zn", 0.4106, 0.2905, 0.8729], ["O", 0.5771, 0.0106, 0.9056], ["O", 0.1566, 0.8252, 0.9637], ["O", 0.662, 0.8367, 0.9637], ["O", 0.8096, 0.6381, 0.6318], ["O", 0.6411, 0.7621, 0.6886], ["O", 0.1712, 0.3381, 0.9628], ["P", 0.6418, 0.092, 0.6557], ["O", 0.2158, 0.9644, 0.68], ["O", 0.3385, 0.637, 0.6336], ["O", 0.9824, 0.5019, 0.967], ["O", 0.0038, 0.9956, 0.9636], ["O", 0.6194, 0.4431, 0.86], ["O", 0.4432, 0.2697, 0.7105], ["O", 0.3992, 0.3695, 0.9135], ["O", 0.8421, 0.6385, 0.9657], ["P", 0.1222, 0.0257, 0.6939], ["O", 0.1865, 0.0821, 0.7243], ["O", 0.0067, 0.2932, 0.8205], ["O", 0.582, 0.1661, 0.798], ["O", 0.9675, 0.9172, 0.6935], ["O", 0.8166, 0.5119, 0.8229], ["P", 0.665, 0.1617, 0.7723], ["O", 0.8679, 0.5097, 0.9215], ["Zn", 0.8373, 0.9962, 0.9469], ["P", 0.2589, 0.2865, 0.6536], ["P", 0.1294, 0.9211, 0.8066], ["O", 0.1588, 0.1669, 0.676], ["O", 0.1098, 0.7694, 0.899], ["P", 0.3545, 0.7274, 0.8411], ["O", 0.1502, 0.8299, 0.6341], ["O", 0.5118, 0.0366, 0.6335], ["O", 0.042, 0.0029, 0.8044], ["O", 0.8312, 0.2515, 0.7799], ["O", 0.2887, 0.7235, 0.873], ["O", 0.6526, 0.5854, 0.9172], ["O", 0.5035, 0.9927, 0.9643], ["P", 0.605, 0.141, 0.8868], ["P", 0.5, 0.5221, 0.9278], ["O", 0.4004, 0.6139, 0.8402], ["Zn", 0.185, 0.701, 0.7671], ["Zn", 0.0253, 0.6233, 0.8254], ["O", 0.8543, 0.9865, 0.9064], ["O", 0.2715, 0.3404, 0.7334], ["O", 0.7208, 0.6855, 0.8341], ["O", 0.6634, 0.2104, 0.6751]]}, "definitions": "The barrier for holes is the channel's valence edge less the insulator's, and that for electrons is the insulator's conduction edge less the channel's. By our own rule, the glass's valence edge passes over one filled level for every 20 anions, which in oxides usually puts it 0.2 to 0.7 eV under the highest, and with nitrogen can put it further. Its conduction edge passes over up to as many empty levels that are spread over fewer than ten atoms.", "run_times": ["r²SCAN and HSE06 on the channel's crystal (8 atoms): 8 s on 16 vCPUs (Intel Xeon).", "melt, quench and vibrations of the glass with PET-MAD, 6 runs (121 atoms): 2,062 to 3,114 s each on 4 vCPUs (AMD EPYC).", "r²SCAN relaxation of the glass in the DFT code, 6 runs (121 atoms): 176 to 872 s each on 16 vCPUs (AMD EPYC, Intel Xeon).", "levels of the glass in the DFT code, once with HSE06 and twice with dielectric-dependent PBE0, 6 runs (121 atoms): 403 to 931 s each on 16 vCPUs (AMD EPYC, Intel Xeon).", "melt and quench of the insulator on the channel with PET-MAD, 10 runs (290 atoms): 1,083 to 2,043 s each on 16 vCPUs (AMD EPYC, Intel Xeon).", "r²SCAN relaxation of the stack in the DFT code, 10 runs (386 atoms): 323 to 937 s each on 16 vCPUs (Intel Xeon)."]}